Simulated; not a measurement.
{"formula": "YAg2InO4", "space_group": "P-3m1", "property": "relaxed structure and formation energy", "method": {"name": "r²SCAN", "program": "dft", "known_error": "On oxides and halides in our tests, it missed measured formation enthalpies by 0.07 eV per atom and volumes by 1% on average. Its competing phases and elements may have used any of our builds. Put on one zero, their energies agreed within 0.13 meV per atom in nine of ten, but about one magnetic run in fifty ended in another state."}, "notes": ["A learned potential took the relaxation's first steps, and DFT finished it. No distortion of lower symmetry was looked for, except any that an order of spins or orbitals brings, so the crystal may be unstable against one.", "The hull is built from a list of measured and predicted phases of these elements, in the same method. Most of those were relaxed by a learned potential and then loosely by DFT, which in a few left the potential's cell as it was.", "In our tests the cohesive energies of 22 transition metals missed by 0.4 eV per atom on average, and a compound carries its elements' errors in proportion.", "A label such as O1 counts that element's sites, in the structure's order.", "Our list of phases has no other structure of this formula, so none was compared.", "r²SCAN puts Cu's and Ag's filled d levels too high, so such a compound's gap is typically 0.8 to 1.5 eV too narrow, and can close."], "structure": {"cell": {"a": 3.399, "c": 12.514}, "sites": [["Ag", "2d", "1/3", "2/3", 0.2523], ["Y", "1a", 0, 0, 0], ["In", "1b", 0, 0, 0.5], ["O", "2d", "1/3", "2/3", 0.0874], ["O", "2d", "1/3", "2/3", 0.4185]], "relaxed_in": "r²SCAN", "before_relaxation": {"source": "a calculated one from the Open Quantum Materials Database", "space_group": "P-3m1", "cell": {"a": 3.399, "c": 12.606}, "sites": [["Ag", "2d", "1/3", "2/3", 0.252], ["Y", "1a", 0, 0, 0], ["In", "1b", 0, 0, 0.5], ["O", "2d", "1/3", "2/3", 0.0875], ["O", "2d", "1/3", "2/3", 0.4176]]}}, "values": {"formation_energy_eV_per_atom": -1.842, "energy_above_hull_meV_per_atom": 20, "cohesive_energy_eV_per_atom": 4.79, "band_gap_eV": 1.17, "gap_is_direct": false, "least_direct_gap_eV": 1.89, "density_g_per_cm3": 6.41, "volume_Å3_per_atom": 15.65, "magnetic_order": "none", "dimensions_of_bonding": 3, "is_polar": false, "nearest_neighbours_Å": {"Ag–O": 2.06, "In–O": 2.21, "Y–O": 2.25}, "neighbours": {"Ag": "2 O at 2.06 and 2.08 Å (180° apart)", "Y": "6 O at 2.25 Å [YO₆ octahedron, angles 82 to 98°]", "In": "6 O at 2.21 Å [InO₆ octahedron, angles 80 to 100°]", "O1": "1 Ag at 2.06 Å and 3 Y at 2.25 Å", "O2": "1 Ag at 2.08 Å and 3 In at 2.21 Å"}, "shortest_distances_of_other_pairs_Å": {"Ag–Ag": 3.4, "Y–Y": 3.4, "In–In": 3.4, "Ag–In": 3.67, "Ag–Y": 3.72}, "lowest_mixture_of_other_formulas": [{"formula": "AgInO2", "space_group": "P6_3/mmc", "share_of_atoms": 0.5, "formation_energy_eV_per_atom": -1.243, "structure_is_from": "the Materials Project"}, {"formula": "YAgO2", "space_group": "P6_3/mmc", "share_of_atoms": 0.5, "formation_energy_eV_per_atom": -2.481, "structure_is_from": "the Materials Project"}], "energy_above_that_mixture_meV_per_atom": 20}, "notes_on_the_results": {"notes": ["Through its 6 O, Y shares edges with 6 Y. Through its 6 O, In shares edges with 6 In. That count leaves out Ag.", "The formation energy is relative to fcc Ag, hcp Y (ferromagnetic in r²SCAN, unlike the real metal; the moments lower that metal by about 40 meV per Y atom), tetragonal In and O₂ molecules.", "No lower state came from starting with parallel or opposed spins.", "The band gap is indirect, from a point near k = (0.42, 0.17, 0.5) to Γ. The least direct gap lies at Γ. Here k is in the reciprocal axes of the conventional cell."]}, "run_times": {"relaxation_and_ground_state": ["The learned potential PET-MAD, first guess at the structure, which DFT may not use (8 atoms): 10 s on 4 vCPUs (AMD EPYC).", "r²SCAN single point, 4 runs: from 5 s (8 atoms, 72 k-points, light settings) to 13 s (16 atoms, 36 k-points, spin-polarised, light settings) on 4 vCPUs (AMD EPYC), summing to 33 s.", "r²SCAN relaxation (8 atoms, 98 k-points, 5 steps): 9 s on 4 vCPUs (AMD EPYC).", "r²SCAN single point with band energies, 2 runs (8 atoms, 98 k-points): 7 s (bands at 22 k-points) and 11 s (bands at 70 k-points) on 4 vCPUs (AMD EPYC).", "Together these used 4.7 vCPU-minutes."]}}